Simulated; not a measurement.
{"formula": "YbB6", "space_group": "Pm-3m", "property": "electric field gradients and quadrupole couplings", "method": {"name": "r²SCAN", "program": "dft", "known_error": "In our tests on 74 crystals, 83 quadrupole couplings of various elements lay typically 10% from the measured ones, and within 25% four times in five, though small ones can be far off."}, "notes": ["The gradients are for atoms at rest. Vzz is the tensor's principal value of largest size. A coupling is the size of eQVzz/h, for the isotope's tabulated quadrupole moment Q (Stone, IAEA, INDC(NDS)-0833, 2021).", "Spin–orbit coupling is left out, which can move the gradients at and beside Yb. In our tests it moved some heavy elements' by next to nothing, and Bi's in Bi₂Se₃ by over half.", "The remaining notes are on the crystal's structure and ground state.", "r²SCAN binds trivalent Yb too weakly, by about 0.6 eV for each Yb atom beyond its usual error, and divalent YbCl₂ by 0.4, in our tests against measurement. It also puts Yb's filled 4f levels too high, which narrows the gap of a compound of divalent Yb or closes it."], "structure": {"cell": {"a": 4.111}, "sites": [["Yb", "1a", 0, 0, 0], ["B", "6f", 0.2006, 0.5, 0.5]], "relaxed_in": "r²SCAN", "starting_structure": "a calculated one from the Materials Project"}, "values": {"sites": {"Yb": {"Vzz_1e21_V_per_m2": 0.0}, "B": {"Vzz_1e21_V_per_m2": -1.25, "asymmetry": 0.0, "Vzz_axis": "along ⟨100⟩ (towards a neighbouring B)", "isotope": "11B", "quadrupole_coupling_size_MHz": 1.23, "highest_NQR_line_MHz": 0.613}}}, "ground_state": {"method": "r²SCAN", "program": "dft", "energy_above_hull_meV_per_atom": 0, "magnetic_order": "none"}, "notes_on_the_results": {"notes": ["Among the atoms of B, Vzz lies along 3 different directions.", "By Löwdin's projections, B's p orbital along the axis of Vzz holds 0.92 electrons, and the two across it 0.78 each on average. These counts move charge from anions to cations, so they compare only between sites with like neighbours, and to about 0.03 electron. In our tests an imbalance of under 0.2 electron followed the gradient poorly.", "The remaining notes are on the crystal's structure and ground state.", "Spin–orbit coupling takes the ground state's density of states at the Fermi level from 0.25 to 0.50 per eV per atom."]}, "run_times": {"this_property": ["r²SCAN single point with electric field gradients, 2 runs (7 atoms): 8 s (2,916 k-points) and 11 s (5,488 k-points) on 4 vCPUs (AMD EPYC).", "r²SCAN single point (7 atoms, 1,372 k-points): 5 s on 4 vCPUs (AMD EPYC).", "Together these used 96 vCPU-seconds."]}}